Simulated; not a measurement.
{"material": "A free film of tetragonal (P4₂/nmc) HfO2 with (001) faces, 6 layers of cations thick, with its lattice free, bare", "series": ["A free film of tetragonal (P4₂/nmc) HfO2 with (001) faces, 6 layers of cations thick, bare. What changes is the strain.", "A free film of HfO2 with faces that come from the fluorite cube's {100}, 6 layers of cations thick, with its lattice free, bare. What changes is the phase and its face.", "A free film of a compound in the phase tetragonal (P4₂/nmc) with (001) faces, 6 layers of cations thick, with its lattice free, bare. What changes is the compound.", "A free film of tetragonal (P4₂/nmc) HfO2 with (001) faces, with its lattice free, bare. What changes is the thickness."], "method": "Plane-wave PAW DFT in VASP 6.6.1, with static nuclei and a 600 eV cutoff, on a neutral periodic film of Hf12O24 with 14 Å of vacuum and a dipole correction. It was cut from the crystal's r²SCAN+rVV10 structure (indexed on a cell of 3.565, 3.565 and 5.157 Å at 90.0°, 90.0° and 90.0°), with a face of 5.042 × 5.042 Å at 90.0°. Energies are on a 2×2 k-mesh that is shifted off Γ. Levels are on a 2×2 one with Γ, which can miss a band's edge, and so are HSE06's energies, as differences from r²SCAN+rVV10's. One-shot HSE06 is HSE06's energy and levels on r²SCAN+rVV10's orbitals, without self-consistency. There is no vibrational energy, substrate or electrode. It began as the film that was found at that lattice with the help of the learned potential PET-MAD, whose search is in its own record, and r²SCAN+rVV10 then relaxed its atoms and its face's cell, with steps from PET-MAD. Areas are those before that, and its bonds are compared with the crystal's with that strain undone. That ended out of its phase, so it also freed 1 other form from that lattice. This one ended lowest, and came from the first start. Every atom was free, with no symmetry. The other functionals' values are single points on that structure and on its crystal's. By our own marks, a film keeps its phase if at most a twentieth of its middle layers' bonds break, as few are new, and as vectors they lie within 0.3 Å of the crystal's on average, and keep 40% of the differences between their lengths. A bond that moves by over 1.2 Å counts as broken.", "known_errors": ["r²SCAN+rVV10's bare surface energies, as means over Wulff shapes, against 17 measured on oxides, nearly all by calorimetry on powders: 28% off on average (our mark is 25%), and 7 are too large in size; the changes between them are 79% off (mark 50%), and 37 of 49 go the right way. This missed our marks. The measurements disagree too: monoclinic ZrO2 has 3.45 J/m² by its heat of solution (Radha et al., 2009), and 1.93 by that of adsorbing water (Drazin and Castro, 2015).", "r²SCAN+rVV10's shifts of the outer atoms, against 18 from diffraction on TiO2, Al2O3, MgO and ZnO: 64% off on average (our mark is 40%), and 12 are too large in size; 16 of 18 have the right sign. This missed our marks.", "The crystals' ionisation energies in HSE06, one-shot or self-consistent, against 9 from photoemission on oxides and GaN: 7% off on average (our mark is 10%), and 3 are too large in size; the changes between them are 71% off (mark 50%), and 24 of 27 go the right way. This missed our marks.", "A search with twice the effort, from another seed, found a lower form, by over 0.02 J/m², in 0 of 40 bare films that keep their phase. The largest gain was 0.00 J/m², or 0% of their mean surface energy.", "The records give the forms so found, but a film with no such start may have missed as much.", "In PBEsol, Quantum ESPRESSO's energies for each area differ from VASP's by 1.1% on average, in 82 of our bare films.", "On average over the 348 of our bare HfO2 films that had both, one-shot HSE06 differs from self-consistent HSE06 by 0.3% in the energy for each area, +0.05 eV (+0.6%) in the ionisation energy and +0.13 eV (+2.5%) in the gap.", "Another code, our DFT code, with its own PAW files, puts the polar, antipolar and tetragonal crystals' r²SCAN+rVV10 energies over the monoclinic's within 2.1 meV per cation of VASP's, and within 3.5%."], "doubts": ["Some of these results are doubtful; see the notes after them."], "thickness_at_the_crystal's_density_nm": 1.55, "energies": {"about": "The film's energy over that of its crystal, for the area of its two faces, so it's their mean.", "excess_energy_J_per_m2": {"r²SCAN+rVV10": 1.216, "r²SCAN": 0.933, "PBEsol": 0.89, "LDA": 1.164, "one-shot HSE06": 0.778, "HSE06": 0.778, "spread_as_percent_of_the_main_value": 36}, "the_compound's_usual_phase": "monoclinic (P2₁/c)", "the_film's_energy_over_that_phase's_crystal_meV_per_cation": {"r²SCAN+rVV10": 449.3, "r²SCAN": 394.1, "PBEsol": 370.2, "LDA": 422.5, "one-shot HSE06": 361.3, "HSE06": 360.5}, "its_own_crystal's_part_of_that_meV_per_cation": {"r²SCAN+rVV10": 127.8, "r²SCAN": 147.5, "PBEsol": 134.8, "LDA": 114.6, "one-shot HSE06": 155.5, "HSE06": 154.7}}, "r²SCAN+rVV10_stress": {"principal_strains_percent": [7.5, -6.49], "energy_gained_by_freeing_the_lattice_meV_per_cation": 147.8}, "levels_eV": {"the_top's_vacuum_over_the_bottom's": {"r²SCAN+rVV10": 0.0, "r²SCAN": 0.0, "PBEsol": 0.0, "LDA": 0.0, "HSE06": 0.0}, "about_the_edges": "Against the vacuum beside each face. The film's own edges are its last filled and first empty levels, wherever in the film they lie. The levels' k-mesh misses the film's lowest empty level, so its electron affinity and gap aren't given.", "the_film's_own_edges": {"r²SCAN+rVV10": {"top": {"ionisation_energy": 8.49}, "bottom": {"ionisation_energy": 8.48}}, "one-shot HSE06": {"top": {"ionisation_energy": 9.28}, "bottom": {"ionisation_energy": 9.27}}, "HSE06": {"top": {"ionisation_energy": 9.26}, "bottom": {"ionisation_energy": 9.26}}}}, "r²SCAN+rVV10_structure": {"about": "Coordinations are Hoppe's effective ones, with their weighted bond lengths. An anion's charge is Bader's, with its hydrogens'. A face's anions are those down to 1.2 Å under its outer layer of cations.", "space_group_within_0.05_A": "Pmn2_1", "its_cut_leaves_two_like_faces": true, "the_crystal": {"coordination": 6.8, "bond_A": 2.143, "bader_charge_e": 2.67, "anions": ["8 O on 4 cations at 2.21 Å, -1.33 e"]}, "layers_of_cations_from_the_top": {"coordination": [5.2, 6.3, 6.7, 6.7, 6.3, 5.2], "bond_A": [2.063, 2.112, 2.125, 2.125, 2.112, 2.063], "bader_charge_e": [2.6, 2.64, 2.65, 2.65, 2.64, 2.6]}, "spacings_between_them_A": [2.436, 2.727, 2.426, 2.727, 2.436], "their_changes_from_the_crystal's_percent": [-5.5, 5.7, -5.9, 5.7, -5.5], "each_face's_anions_and_any_foreign_ones_inside": {"top": ["2 O on 2 cations at 1.97 Å, -1.24 e", "2 O on 4 cations at 2.20 Å, -1.36 e"], "bottom": ["2 O on 2 cations at 1.97 Å, -1.24 e", "2 O on 4 cations at 2.20 Å, -1.36 e"]}, "cell_A": [[5.067, 0.353, 0.0], [0.353, 5.068, 0.0], [0.0, 0.0, 28.9]], "fractional_positions": {"O": "0.2561 0.7778 0.7571; 0.7561 0.2778 0.7571; 0.2556 0.2772 0.6922; 0.7556 0.7772 0.6922; 0.2523 0.7738 0.6658; 0.7523 0.2738 0.6658; 0.1793 0.2008 0.6019; 0.6793 0.7008 0.6019; 0.1765 0.6979 0.5764; 0.6765 0.1979 0.5764; 0.2566 0.2780 0.5102; 0.7566 0.7780 0.5102; 0.2566 0.7780 0.4898; 0.7566 0.2780 0.4898; 0.1765 0.1979 0.4236; 0.6765 0.6979 0.4236; 0.6793 0.2007 0.3981; 0.1793 0.7007 0.3981; 0.2521 0.2737 0.3342; 0.7521 0.7738 0.3342; 0.7555 0.2771 0.3078; 0.2555 0.7771 0.3078; 0.2558 0.2775 0.2429; 0.7558 0.7775 0.2429", "Hf": "0.0056 0.0273 0.7206; 0.5056 0.5273 0.7206; 0.5074 0.0288 0.6363; 0.0074 0.5289 0.6363; 0.0095 0.0309 0.5420; 0.5095 0.5309 0.5420; 0.5095 0.0309 0.4580; 0.0095 0.5309 0.4580; 0.0073 0.0288 0.3637; 0.5073 0.5288 0.3637; 0.5055 0.0272 0.2794; 0.0055 0.5272 0.2794"}}, "notes_on_the_results": {"doubts": ["This film has left the phase that it was cut from, so its values are those of what it became, and its energy for each area isn't that phase's surface energy. "]}, "run_times": ["a crystal's r²SCAN+rVV10 relaxation in VASP, with steps from PET-MAD, 6 runs (12 atoms): 264 to 519 s each on 8 vCPUs (AMD EPYC).", "a search of the faces with the learned potential PET-MAD, 2 runs (36 atoms): 180 to 396 s each on 16 vCPUs (AMD EPYC, Intel Xeon).", "a film's r²SCAN+rVV10 relaxation in VASP, with steps from PET-MAD, 5 runs (36 atoms): 485 to 2,267 s each on 16 vCPUs (AMD EPYC, Intel Xeon).", "relaxations with the learned potential PET-MAD, 2 runs (36 atoms): 40 to 46 s each on 8 vCPUs (AMD EPYC, Intel Xeon).", "a film's single points in VASP, in r²SCAN+rVV10, r²SCAN, PBEsol and the LDA, with Bader's charges by critic2 (36 atoms): 525 s on 16 vCPUs (AMD EPYC).", "a film's one-shot HSE06 single point in VASP, after one in r²SCAN+rVV10 (36 atoms): 379 s on 16 vCPUs (AMD EPYC).", "a film's HSE06 single point in VASP, after one in r²SCAN+rVV10 (36 atoms): 1,097 s on 32 vCPUs (Intel Xeon).", "a crystal's single points in VASP, in r²SCAN+rVV10, r²SCAN, PBEsol and the LDA, with Bader's charges by critic2, 2 runs (12 atoms): 239 to 288 s each on 8 vCPUs (AMD EPYC).", "a crystal's one-shot HSE06 single point in VASP, after one in r²SCAN+rVV10, 3 runs (12 atoms): 135 to 173 s each on 8 vCPUs (AMD EPYC).", "a crystal's HSE06 single point in VASP, after one in r²SCAN+rVV10 (12 atoms): 555 s on 16 vCPUs (AMD EPYC).", "a crystal's HSE06 single point in VASP, after one in r²SCAN+rVV10, 2 runs (12 atoms): 583 to 947 s each on 32 vCPUs (AMD EPYC).", "a crystal's r²SCAN+rVV10 relaxation in VASP, with steps from PET-MAD, 3 runs (12 to 24 atoms): 415 to 482 s each on 16 vCPUs (AMD EPYC).", "a crystal's single points in VASP, in r²SCAN+rVV10, r²SCAN, PBEsol and the LDA, with Bader's charges by critic2 (12 atoms): 176 s on 16 vCPUs (AMD EPYC)."]}